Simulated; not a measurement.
{"formula": "LiPa2PuS4", "space_group": "P2/m", "property": "magnetic ground state among collinear orders", "method": {"name": "r²SCAN", "program": "dft", "known_error": "On compounds of Ce, Yb and the actinides in our tests, it told rightly whether a magnet has a net moment or is an antiferromagnet in 29 of 41, and gave moments to 30 of 43 that have no magnetic order."}, "notes": ["The moments are spins alone, and a site's is that within a sphere whose radius is about 0.4 of its atom's shortest bond.", "A label such as Pa1 counts that element's sites, in the structure's order.", "The values with spin–orbit coupling rest on a further run, with no atom moved and the spins started along c. All the others leave it out. A small change in an actinide's spin doesn't show that the coupling matters little.", "The polarisation is averaged over about 0.1 eV.", "Few compounds of Pa have been made, so a missing competing phase is likelier than usual.", "A partly filled 5f shell has several states in r²SCAN, and a calculation can end in one that is up to 0.1 eV per atom above the lowest, with another gap and another ranking of the magnetic orders. In our tests, r²SCAN's volumes for metals with moments on uranium, plutonium or americium ran from 6% too small to 15% too large.", "The moments on protactinium and plutonium are the spins alone, without the orbital moment, which opposes the spin and is usually as large or larger. The real moments on protactinium and plutonium, and their order, may be quite different, and in many such metals they vanish. With five 5f electrons plutonium's real moment is about 1 μB at most, and with six it is zero, so a larger spin here doesn't mean a larger real moment.", "DFT can miss strong correlation in the 5f bands of protactinium and plutonium, so the real states at the Fermi level may be quite different.", "r²SCAN can give a metal moments that are too large, or that the real one lacks, and can choose the wrong order."], "caution": "Some of these results are doubtful; see the notes after them.", "values": {"magnetic_order": "ferrimagnetic", "kind_of_order_is_decided_in_this_method": true, "net_moment_μB_per_formula_unit": 3.08, "magnetisation_T": 0.21, "site_moments_μB": {"Pa1": -0.68, "Pa2": -0.86, "Pu": 4.82}, "spin_polarisation_at_fermi_level_percent": 70, "with_spin_orbit": {"sizes_of_spin_moments_μB": {"Pa": {"from": 0.59, "to": 0.77}, "Pu": 4.58}, "net_spin_moment_μB_per_formula_unit": 2.99}, "without_it_on_the_same_k_points": {"sizes_of_spin_moments_μB": {"Pa": {"from": 0.68, "to": 0.87}, "Pu": 4.82}, "net_spin_moment_μB_per_formula_unit": 3.05}, "list_of_orders": [{"order": "parallel spins on Pu with Pa1 and Pa2 opposed", "energy_meV_per_magnetic_atom": 0}, {"order": "spins opposed in none of the Pu–Pu pairs at 3.79 Å, none at 6.59 Å and half at 7.06 Å", "energy_meV_per_magnetic_atom": 13.9}, {"order": "spins opposed in none of the Pu–Pu pairs at 3.79 Å, all at 6.59 Å and all at 7.06 Å", "energy_meV_per_magnetic_atom": 20}, {"order": "spins opposed in none of the Pu–Pu pairs at 3.79 Å, none at 6.59 Å and all at 7.06 Å", "energy_meV_per_magnetic_atom": 27}, {"order": "spins opposed in all of the Pu–Pu pairs at 3.79 Å, none at 6.59 Å and none at 7.06 Å (0.5 μB on only half of the Pa)", "energy_meV_per_magnetic_atom": 76}]}, "structure": {"cell": {"a": 6.59, "b": 3.791, "c": 7.061, "beta": 107.92}, "sites": [["Li", "1a", 0, 0, 0], ["Pa", "1f", 0, 0.5, 0.5], ["Pa", "1g", 0.5, 0, 0.5], ["Pu", "1e", 0.5, 0.5, 0], ["S", "2m", 0.2432, 0, 0.7585], ["S", "2n", 0.2377, 0.5, 0.2387]], "relaxed_in": "r²SCAN", "starting_structure": "a calculated one from the Alexandria database"}, "ground_state": {"method": "r²SCAN", "program": "dft", "energy_above_hull_meV_per_atom": 39}, "notes_on_the_results": {"notes": ["By their coarse meshes of k-points, the list's energies can be several meV off.", "Spins are parallel out to 3.80 Å, and opposed in all of the Pa2–Pu pairs at 4.01 Å and in all of the Pa1–Pu pairs at 4.02 Å. The pairs that S bridges at over 140° are Pa–S–Pu at 5.52 Å (176°), all opposed.", "This is the lowest state found from nine collinear starts. The list's distances and energies, per Pa or Pu atom, are from rougher runs with fewer k-points, on the structure relaxed from parallel spins. With the two compared states relaxed and with the full k-points, the best other state whose large spins aren't parallel (spins opposed in none of the pairs at 3.79 Å, all at 6.59 Å and all at 7.06 Å) lies 9.1 meV per Pa or Pu atom higher. The list leaves out further states, from +40 up.", "The best other state, which lay at +20 meV per Pa or Pu atom in the rougher runs, has relaxed into a structure that differs from the ground state's by a strain of up to 2.5% and shifts of up to 0.07 Å. A start with parallel spins that is relaxed from there reaches no clearly lower form."]}}